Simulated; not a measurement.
{"formula": "Mg2As2O7", "space_group": "C2/m", "property": "infrared spectrum", "method": {"name": "r²SCAN, from the harmonic vibrations at Γ and the Born charges", "program": "dft", "known_error": "In our tests of r²SCAN on 200 measured infrared and Raman lines of 41 crystals, half of the frequencies were within 1.6% and nine in ten within 7%, soft ones worst, but no intensity was compared with a measurement."}, "notes": ["By symmetry, the optical modes are 8Ag + 7Bg, seen in Raman spectra alone; and 6Au + 9Bu, seen in infrared spectra alone.", "The lines are at their harmonic, transverse frequencies, and a negative one is imaginary. Stability away from Γ wasn't calculated. Intensities are areas, averaged over directions and for a mole of the formula as it's written. A relative one has the largest as 100, and is null where symmetry forbids the line. Brackets give the direction of the field that is absorbed. Only the main shares of the kinetic energy are given. A line with no motion named may still stretch bonds.", "The remaining notes are on the crystal's structure and ground state.", "The gap in r²SCAN is typically 20 to 30% too narrow, by our tests."], "caution": "Some of these results are doubtful; see the notes after them.", "values": {"infrared_active_lines": 15, "strongest_line_cm-1": null, "as_calculated_for_the_unstable_structure": {"strongest_line_cm-1": 251, "its_intensity_km_per_mol": 1312, "total_intensity_km_per_mol": 7007, "highest_polar_longitudinal_frequency_cm-1": 1080, "lines": [{"frequency_cm-1": -83, "symmetry": "Au (∥ b)", "relative_intensity": 3, "raman_active": false, "kinetic_energy": "O 95%", "motion": "bends As₂O₇ groups"}, {"frequency_cm-1": -44, "symmetry": "Bu (⊥ b)", "relative_intensity": 8, "raman_active": false, "kinetic_energy": "O 90%", "motion": "bends As₂O₇ groups"}, {"frequency_cm-1": 148, "symmetry": "Bg", "relative_intensity": null, "raman_active": true, "kinetic_energy": "O 54%, As 42%", "motion": "turns As₂O₇ groups"}, {"frequency_cm-1": 211, "symmetry": "Ag", "relative_intensity": null, "raman_active": true, "kinetic_energy": "As 54%, O 34%", "motion": "turns As₂O₇ groups"}, {"frequency_cm-1": 212, "symmetry": "Bu (⊥ b)", "relative_intensity": 3, "raman_active": false, "kinetic_energy": "Mg 61%, As 24%"}, {"frequency_cm-1": 213, "symmetry": "Bg", "relative_intensity": null, "raman_active": true, "kinetic_energy": "Mg 90%", "motion": "stretches Mg–O"}, {"frequency_cm-1": 219, "symmetry": "Au (∥ b)", "relative_intensity": 6, "raman_active": false, "kinetic_energy": "O 96%", "motion": "bends As₂O₇ groups"}, {"frequency_cm-1": 237, "symmetry": "Bg", "relative_intensity": null, "raman_active": true, "kinetic_energy": "O 45%, Mg 41%"}, {"frequency_cm-1": 251, "symmetry": "Bu (⊥ b)", "relative_intensity": 100, "raman_active": false, "kinetic_energy": "O 60%, Mg 31%", "motion": "bends As₂O₇ groups"}, {"frequency_cm-1": 308, "symmetry": "Ag", "relative_intensity": null, "raman_active": true, "kinetic_energy": "As 53%, O 30%, Mg 17%", "motion": "stretches As–O symmetrically"}, {"frequency_cm-1": 316, "symmetry": "Bu (⊥ b)", "relative_intensity": 34, "raman_active": false, "kinetic_energy": "O 81%", "motion": "bends As₂O₇ groups"}, {"frequency_cm-1": 330, "symmetry": "Bg", "relative_intensity": null, "raman_active": true, "kinetic_energy": "O 75%, Mg 16%", "motion": "bends As₂O₇ groups"}, {"frequency_cm-1": 339, "symmetry": "Ag", "relative_intensity": null, "raman_active": true, "kinetic_energy": "O 77%", "motion": "bends As₂O₇ groups"}, {"frequency_cm-1": 340, "symmetry": "Au (∥ b)", "relative_intensity": 3, "raman_active": false, "kinetic_energy": "Mg 50%, O 25%, As 25%"}, {"frequency_cm-1": 355, "symmetry": "Ag", "relative_intensity": null, "raman_active": true, "kinetic_energy": "O 77%, Mg 20%", "motion": "bends As₂O₇ groups"}, {"frequency_cm-1": 380, "symmetry": "Bu (⊥ b)", "relative_intensity": 8, "raman_active": false, "kinetic_energy": "Mg 47%, O 34%, As 19%"}, {"frequency_cm-1": 390, "symmetry": "Au (∥ b)", "relative_intensity": 38, "raman_active": false, "kinetic_energy": "O 74%, Mg 26%", "motion": "bends As₂O₇ groups"}, {"frequency_cm-1": 397, "symmetry": "Ag", "relative_intensity": null, "raman_active": true, "kinetic_energy": "Mg 40%, O 36%, As 24%", "motion": "stretches Mg–O"}, {"frequency_cm-1": 405, "symmetry": "Bg", "relative_intensity": null, "raman_active": true, "kinetic_energy": "O 46%, Mg 45%", "motion": "stretches Mg–O"}, {"frequency_cm-1": 430, "symmetry": "Bu (⊥ b)", "relative_intensity": 57, "raman_active": false, "kinetic_energy": "O 77%, Mg 16%", "motion": "bends As₂O₇ groups"}, {"frequency_cm-1": 449, "symmetry": "Bg", "relative_intensity": null, "raman_active": true, "kinetic_energy": "O 88%", "motion": "bends As₂O₇ groups"}, {"frequency_cm-1": 490, "symmetry": "Au (∥ b)", "relative_intensity": 16, "raman_active": false, "kinetic_energy": "O 93%", "motion": "bends As₂O₇ groups"}, {"frequency_cm-1": 507, "symmetry": "Ag", "relative_intensity": null, "raman_active": true, "kinetic_energy": "O 66%, As 31%", "motion": "bends As₂O₇ groups"}, {"frequency_cm-1": 815, "symmetry": "Bu (⊥ b)", "relative_intensity": 28, "raman_active": false, "kinetic_energy": "O 96%", "motion": "stretches As–O"}, {"frequency_cm-1": 843, "symmetry": "Bu (⊥ b)", "relative_intensity": 86, "raman_active": false, "kinetic_energy": "O 78%, As 22%", "motion": "stretches As–O antisymmetrically"}, {"frequency_cm-1": 847, "symmetry": "Au (∥ b)", "relative_intensity": 81, "raman_active": false, "kinetic_energy": "O 80%, As 20%", "motion": "stretches As–O antisymmetrically"}, {"frequency_cm-1": 869, "symmetry": "Ag", "relative_intensity": null, "raman_active": true, "kinetic_energy": "O 94%", "motion": "stretches As–O"}, {"frequency_cm-1": 893, "symmetry": "Ag", "relative_intensity": null, "raman_active": true, "kinetic_energy": "O 86%", "motion": "stretches As–O antisymmetrically"}, {"frequency_cm-1": 902, "symmetry": "Bg", "relative_intensity": null, "raman_active": true, "kinetic_energy": "O 81%, As 18%", "motion": "stretches As–O antisymmetrically"}, {"frequency_cm-1": 1006, "symmetry": "Bu (⊥ b)", "relative_intensity": 63, "raman_active": false, "kinetic_energy": "O 97%", "motion": "stretches As–O antisymmetrically"}]}}, "structure": {"cell": {"a": 6.564, "b": 8.528, "c": 4.773, "beta": 103.41}, "sites": [["Mg", "4g", 0, 0.3109, 0], ["As", "4i", 0.2344, 0, 0.4014], ["O", "2c", 0, 0, 0.5], ["O", "4i", 0.4025, 0, 0.7255], ["O", "8j", 0.2338, 0.1639, 0.2093]], "relaxed_in": "r²SCAN", "starting_structure": "a measured one from the Crystallography Open Database"}, "ground_state": {"method": "r²SCAN", "program": "dft", "energy_above_hull_meV_per_atom": 0, "magnetic_order": "none"}, "notes_on_the_results": {"notes": ["The second strongest line, at 843 cm⁻¹, is 86% as strong as the strongest, so a small error could make them change places. No line or strength counts as a value, since the structure is unstable.", "The Born charges, as means over directions and each element's atoms, are 2.27 for Mg, 3.84 for As and −1.75 for O.", "An imaginary frequency means that in r²SCAN the crystal would distort along that vibration. Moving the atoms along the vibration at 83i cm⁻¹ would lower the space group to C2."]}, "run_times": {"this_property": ["r²SCAN DFPT Γ-point phonons, permittivity and Born charges with their ground state (11 atoms, 80 k-points, 80-point k-mesh for the density and further k-points of its own for the field's response): 18 s on 16 vCPUs (AMD EPYC)."]}}